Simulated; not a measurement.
{"series": "surface segregation, as the cover changes (dopant: N; crystal: Si; face: (001)-2×1)", "what_changes": "the cover", "about": "These values are gathered from the members' own records, and the series may have further members that aren't given here. A pair of members is compared in the methods that have both. The methods disagree on it if two put it in opposite orders, each by more than any stated margin, and it's otherwise too close to tell if one is within that margin. Signs are counted likewise. A percentage is null where the mean size is within the margin. Agreement between methods doesn't show that they're right.", "quantities": [{"quantity": "the segregation energy from a deep layer to the lowest site in the second outermost layer of the atoms that it replaces, with any cover left in place, in eV", "methods_and_checks": ["Plane-wave PAW DFT on slabs in the DFT code, with no zero-point terms. The structures were relaxed with r²SCAN+rVV10, and any other method is a single point on those. This sort of step missed our check against measurements. Against 6 measured segregation enthalpies on Si(001) and Ge(001), r²SCAN+rVV10 was off by 0.29 eV on average (53% of their mean size), and too low in 4. On the same structures the error was 0.30 eV (53%) in HSE06-D3(BJ), 0.26 eV (47%) in rev-vdW-DF2, 0.28 eV (51%) in RPBE. Of 9 differences over 0.3 eV between those cases, r²SCAN+rVV10 had the right sign in 8, and was off by 0.39 eV (72%) on average. The references are all one laboratory's, from growth that may not have reached equilibrium, and no compound was checked. RPBE has no dispersion term, so can put a state that dispersion binds, as it does a large adsorbed molecule, far too high. The methods' agreement is therefore also counted without it. "], "members": [{"member": "Br", "note": "Its own record lists a doubt.", "r²SCAN+rVV10": -0.77, "HSE06-D3(BJ)": -0.81, "rev-vdW-DF2": -0.67, "RPBE": -0.68}, {"member": "Cl", "note": "Its own record lists a doubt.", "r²SCAN+rVV10": -0.85, "HSE06-D3(BJ)": -0.9, "rev-vdW-DF2": -0.74, "RPBE": -0.74}, {"member": "none", "note": "Its own record lists a doubt.", "r²SCAN+rVV10": -0.99, "HSE06-D3(BJ)": -0.88, "rev-vdW-DF2": -0.99, "RPBE": -0.99}], "agreement": {"margin": 0.03, "all methods but RPBE": {"on_each_member's_sign": {"agree": 3, "disagree": 0}, "on_each_pair's_order": {"agree": 2, "disagree": 0, "too_close_to_tell": 1}}, "all methods": {"on_each_member's_sign": {"agree": 3, "disagree": 0}, "on_each_pair's_order": {"agree": 2, "disagree": 0, "too_close_to_tell": 1}}, "HSE06-D3(BJ) against r²SCAN+rVV10": {"on_each_member's_sign": {"agree": 3, "disagree": 0}, "on_each_pair's_order": {"agree": 2, "disagree": 0, "too_close_to_tell": 1}, "mean_difference": 0.00667, "mean_absolute_difference_as_percent_of_the_mean_size": 7.7, "mean_absolute_difference_in_changes_between_members_as_percent_of_their_mean_size": 72.7}, "rev-vdW-DF2 against r²SCAN+rVV10": {"on_each_member's_sign": {"agree": 3, "disagree": 0}, "on_each_pair's_order": {"agree": 3, "disagree": 0}, "mean_difference": 0.07, "mean_absolute_difference_as_percent_of_the_mean_size": 8.0, "mean_absolute_difference_in_changes_between_members_as_percent_of_their_mean_size": 50.0}, "RPBE against r²SCAN+rVV10": {"on_each_member's_sign": {"agree": 3, "disagree": 0}, "on_each_pair's_order": {"agree": 3, "disagree": 0}, "mean_difference": 0.0667, "mean_absolute_difference_as_percent_of_the_mean_size": 7.7, "mean_absolute_difference_in_changes_between_members_as_percent_of_their_mean_size": 50.0}}}, {"quantity": "the segregation energy from a deep layer to a bare top site, whose covering atom goes to the gas as half a molecule, in eV", "methods_and_checks": ["Plane-wave PAW DFT on slabs in the DFT code, with no zero-point terms. The structures were relaxed with r²SCAN+rVV10, and any other method is a single point on those. This sort of step missed our check against measurements. Against 6 measured segregation enthalpies on Si(001) and Ge(001), r²SCAN+rVV10 was off by 0.29 eV on average (53% of their mean size), and too low in 4. On the same structures the error was 0.30 eV (53%) in HSE06-D3(BJ), 0.26 eV (47%) in rev-vdW-DF2, 0.28 eV (51%) in RPBE. Of 9 differences over 0.3 eV between those cases, r²SCAN+rVV10 had the right sign in 8, and was off by 0.39 eV (72%) on average. The references are all one laboratory's, from growth that may not have reached equilibrium, and no compound was checked. RPBE has no dispersion term, so can put a state that dispersion binds, as it does a large adsorbed molecule, far too high. The methods' agreement is therefore also counted without it. "], "members": [{"member": "Br", "note": "Its own record lists a doubt.", "r²SCAN+rVV10": -0.21, "HSE06-D3(BJ)": -0.12, "rev-vdW-DF2": -0.29, "RPBE": -0.88}, {"member": "Cl", "note": "Its own record lists a doubt.", "r²SCAN+rVV10": 0.24, "HSE06-D3(BJ)": 0.24, "rev-vdW-DF2": 0.16, "RPBE": -0.28}], "agreement": {"margin": 0.03, "all methods but RPBE": {"on_each_member's_sign": {"agree": 2, "disagree": 0}, "on_each_pair's_order": {"agree": 1, "disagree": 0}}, "all methods": {"on_each_member's_sign": {"agree": 1, "disagree": 1}, "on_each_pair's_order": {"agree": 1, "disagree": 0}}, "HSE06-D3(BJ) against r²SCAN+rVV10": {"on_each_member's_sign": {"agree": 2, "disagree": 0}, "on_each_pair's_order": {"agree": 1, "disagree": 0}, "mean_difference": 0.045, "mean_absolute_difference_as_percent_of_the_mean_size": 20.0, "mean_absolute_difference_in_changes_between_members_as_percent_of_their_mean_size": 20.0}, "rev-vdW-DF2 against r²SCAN+rVV10": {"on_each_member's_sign": {"agree": 2, "disagree": 0}, "on_each_pair's_order": {"agree": 1, "disagree": 0}, "mean_difference": -0.08, "mean_absolute_difference_as_percent_of_the_mean_size": 35.6, "mean_absolute_difference_in_changes_between_members_as_percent_of_their_mean_size": 0.0}, "RPBE against r²SCAN+rVV10": {"on_each_member's_sign": {"agree": 1, "disagree": 1}, "on_each_pair's_order": {"agree": 1, "disagree": 0}, "mean_difference": -0.595, "mean_absolute_difference_as_percent_of_the_mean_size": 264.4, "mean_absolute_difference_in_changes_between_members_as_percent_of_their_mean_size": 33.3}}}]}